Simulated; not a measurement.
{"formula": "Rb2LiCoF6", "space_group": "Immm", "property": "band gap", "method": {"name": "HSE06, without phonons or spin–orbit coupling", "program": "dft", "known_error": "In our tests on 44 magnetic insulators of 3d metals, HSE06 missed the measured gap, mostly an edge of absorption, by 0.7 eV on average, and was usually too wide."}, "notes": ["Whether the gap is direct is judged in the zone of the magnetic cell, which is twice as large as the crystal's primitive cell and folds its bands.", "Excitations within a partly filled d shell can absorb light far below this gap.", "The remaining notes are on the crystal's structure and ground state.", "r²SCAN+U can choose the wrong magnetic order, or give one to a crystal that really has none.", "With a U, an order of the d orbitals can distort a crystal far more than it really does."], "caution": "The crystal's structure or ground state is in some doubt; see the notes after the results.", "structure": {"cell": {"a": 5.756, "b": 5.809, "c": 8.148}, "sites": [["Rb", "4i", 0, 0, 0.2512], ["Li", "2b", 0, 0.5, 0.5], ["Co", "2d", 0.5, 0, 0.5], ["F", "4j", 0.5, 0, 0.2587], ["F", "8n", 0.2328, 0.2631, 0]], "relaxed_in": "r²SCAN+U (U = 2.3 eV on Co)", "starting_structure": "a calculated one from the Materials Project"}, "values": {"band_gap_eV": 4.06, "gap_type": "direct", "least_direct_gap_eV": 4.06, "sizes_of_the_largest_moments_within_atomic_spheres_μB": {"Co": 3.22, "F": 0.11}}, "ground_state": {"method": "r²SCAN+U", "program": "dft", "energy_above_hull_meV_per_atom": 8, "band_gap_eV": 2.44, "magnetic_order": "antiferromagnetic"}, "notes_on_the_results": {"notes": ["The remaining notes are on the crystal's structure and ground state.", "The crystal's structure is within 0.1 Å of space group Fm-3m.", "The crystal's relaxation began in space group Fm-3m with 10 atoms in the primitive cell, and didn't keep that symmetry.", "The crystal lies 8 meV per atom above another structure of this formula, one from our own calculations in space group P-1."]}, "run_times": {"this_property": ["HSE06 single point with band energies (20 atoms, 30 k-points, bands at 6 k-points, spin-polarised): 32 s on 16 vCPUs (AMD EPYC)."]}}